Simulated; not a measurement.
{"series": "Sharp joins with Ru2Si(010)", "what_changes": "the other conductor, and with it the match of the lattices", "about": "These values are gathered from the members' own records, and the series may have further members that aren't given here. A pair of members is compared in the methods that have both. The methods disagree on it if two put it in opposite orders, each by more than any stated margin, and it's otherwise too close to tell if one is within that margin. Signs are counted likewise. A percentage is null where the mean size is within the margin. Agreement between methods doesn't show that they're right.", "quantities": [{"quantity": "the specific resistance at 300 K, in fΩ m²", "methods_and_checks": ["Landauer transmission at zero bias between perfect leads, by plane-wave DFT, with every method on one structure. The value is 1/G − (1/G₁ + 1/G₂)/2, where G₁ and G₂ are the ballistic conductances of the two leads alone. This method missed its lab check. On sharp joins of 27 pairs of elemental metals, the main method differed from the resistances measured in cold, mostly sputtered multilayers by a factor of 1.8 on average, with 16 too high, and several off by over threefold. A magnet counted by a quarter of the sum of its two spins' resistances. Without the 4 pairs that mix most in those samples the mean factor was 1.6. Where two pairs' measurements differ by over 75%, it ordered them rightly 83% of the time. Through a layer of h-BN it was many orders of magnitude under the one measurement, whose transferred sheet may not have been in clean contact. We found no usable measurement for a conducting liner, a residue or a compound's join."], "members": [{"member": "Cu(111)", "note": "20:3 cells of Cu:Ru2Si, with their closest rows 2° apart and strains of up to 1.8%.", "r²SCAN": 1.19, "PBEsol": 1.21, "LAK": 1.18}, {"member": "Mo(110)", "note": "11:2 cells of Mo:Ru2Si, with their closest rows 6° apart and strains of up to 0.4%. In r²SCAN, PBEsol and LAK: a crystal's potential in the slab strays from its bulk's by over 0.15 eV somewhere, so the slab may be too short. Other forms, in r²SCAN: 1.39 (0.02 J/m² higher).", "r²SCAN": 1.46, "PBEsol": 1.42, "LAK": 1.5}, {"member": "Ru(0001)", "note": "12:2 cells of Ru:Ru2Si, with their closest rows 5° apart and strains of up to 2.6%.", "r²SCAN": 1.13, "PBEsol": 1.12, "LAK": 1.14}], "agreement": {"margin": 0.02, "all methods": {"on_each_member's_sign": {"agree": 3, "disagree": 0}, "on_each_pair's_order": {"agree": 3, "disagree": 0}}, "PBEsol against r²SCAN": {"on_each_member's_sign": {"agree": 3, "disagree": 0}, "on_each_pair's_order": {"agree": 3, "disagree": 0}, "mean_difference": -0.01, "mean_absolute_difference_as_percent_of_the_mean_size": 1.9, "mean_absolute_difference_in_changes_between_members_as_percent_of_their_mean_size": 18.2}, "LAK against r²SCAN": {"on_each_member's_sign": {"agree": 3, "disagree": 0}, "on_each_pair's_order": {"agree": 3, "disagree": 0}, "mean_difference": 0.0133, "mean_absolute_difference_as_percent_of_the_mean_size": 1.6, "mean_absolute_difference_in_changes_between_members_as_percent_of_their_mean_size": 15.2}}}, {"quantity": "the work of adhesion (the least, where several interfaces were parted), in J/m²", "methods_and_checks": ["Plane-wave DFT, at 0 K, with the other methods as single points. Works of adhesion missed our lab check, on 12 similar pairs, nearly all with Cu. Clean cells at 0 K differed from the measurements, most of which were made hot, by 99% of their size on average (10 too high)."], "members": [{"member": "Cu(111)", "note": "20:3 cells of Cu:Ru2Si, with their closest rows 2° apart and strains of up to 1.8%.", "r²SCAN": 2.86, "PBEsol": 3.1, "RPBE": 2.18}, {"member": "Mo(110)", "note": "11:2 cells of Mo:Ru2Si, with their closest rows 6° apart and strains of up to 0.4%.", "r²SCAN": 4.5, "PBEsol": 4.81, "RPBE": 3.85}, {"member": "Ru(0001)", "note": "12:2 cells of Ru:Ru2Si, with their closest rows 5° apart and strains of up to 2.6%.", "r²SCAN": 4.5, "PBEsol": 4.88, "RPBE": 3.78}], "agreement": {"margin": 0.05, "all methods": {"on_each_member's_sign": {"agree": 3, "disagree": 0}, "on_each_pair's_order": {"agree": 2, "disagree": 1}}, "PBEsol against r²SCAN": {"on_each_member's_sign": {"agree": 3, "disagree": 0}, "on_each_pair's_order": {"agree": 2, "disagree": 0, "too_close_to_tell": 1}, "mean_difference": 0.31, "mean_absolute_difference_as_percent_of_the_mean_size": 7.8, "mean_absolute_difference_in_changes_between_members_as_percent_of_their_mean_size": 8.5}, "RPBE against r²SCAN": {"on_each_member's_sign": {"agree": 3, "disagree": 0}, "on_each_pair's_order": {"agree": 2, "disagree": 0, "too_close_to_tell": 1}, "mean_difference": -0.683, "mean_absolute_difference_as_percent_of_the_mean_size": 17.3, "mean_absolute_difference_in_changes_between_members_as_percent_of_their_mean_size": 4.3}}}]}